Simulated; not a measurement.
{"formula": "C", "space_group": "P6_3/mmc", "property": "dilute substitutional solute", "of": {"solute": "Cr"}, "method": {"name": "r²SCAN+rVV10 supercell, relaxed in a fixed cell and corrected for its strain", "program": "dft", "known_error": "In pure non-magnetic metals, plain r²SCAN missed 22 measured heats of solution by 0.13 eV on average and up to 0.5, 32 changes of volume by 0.6 Å³ and up to 3.8, with transition metals' the worst, and 18 bindings with a vacancy by 0.07 eV and up to 0.2, and all three heats at saturation were 0.3 to 0.7 eV too high."}, "notes": ["One atom of Cr took the place of one of C in a supercell of 80 atoms that repeats every 9.3 Å, and the atoms were relaxed in the fixed cell. Each of two unlike sites was calculated.", "No site between the atoms was calculated. Each relaxation kept its starting symmetry, so a lower form with less would have been missed. Zero-point motion and the entropy of vibrations are left out.", "An element's sites are numbered in the order in which the structure lists them."], "caution": "Some of these results are doubtful; see the notes after them.", "structure": {"cell": {"a": 2.455, "c": 6.679}, "sites": [["C", "2b", 0, 0, 0.25], ["C", "2c", "1/3", "2/3", 0.25]], "relaxed_in": "r²SCAN+rVV10", "starting_structure": "a measured one from the Crystallography Open Database"}, "values": {"replaces": "C", "site": ["C", "2c", "1/3", "2/3", 0.25], "heat_of_solution_from_its_element_eV": 4.75, "heat_of_solution_at_saturation_eV": 4.82, "change_of_volume_Å3_per_solute_atom": 4.7, "solute_moment_μB": 1.8}, "ground_state": {"method": "r²SCAN+rVV10", "program": "dft", "energy_above_hull_meV_per_atom": 0, "magnetic_order": "none"}, "notes_on_the_results": {"notes": ["Its heat of solution on C2 is 4.75 eV, counted from antiferromagnetic bcc Cr (space group Im-3m). It would be 4.89 eV on C1. At saturation the heat on C2 is 4.82 eV, with a chemical potential, counted from the element at 0 K, of −0.06 eV for Cr, in equilibrium with solid Cr₃C₂ from the Materials Project. The higher that is, the less dissolves. r²SCAN puts the magnetic metal Cr too low in energy beside many of its compounds, so a heat that is counted from it may be some tenths of an eV too high, above all where the solute loses its moment.", "Relaxing moves the nearest atoms: 3 C by 0.12 Å outwards on average. By the cell's stress and the host's bulk modulus, each atom of Cr would swell the crystal by 4.7 Å³, or 54% of a mean atom's volume. For the fixed cell's strain, 0.02 eV has been taken off its energy there. The Cr has a moment of 1.79 μB. A real solute's may fluctuate or be screened, which this calculation can't show, and its size and heat depend on it.", "Only the neutral solute was calculated. The host's bands only touch or overlap slightly, so the real crystal may have a gap, and a charged solute may then cost less.", "The remaining notes are on the crystal's structure and ground state.", "The ground state's bands, in r²SCAN+rVV10, touch or overlap only slightly, and that functional can close a real gap."]}, "run_times": {"this_property": ["Choice of a supercell: 2 s on 16 vCPUs (Intel Xeon).", "r²SCAN+rVV10 single point, 7 runs: from 12 s (4 atoms, 4,800 k-points) to 7.5 min (80 atoms, 240 k-points, spin-polarised) on 16 vCPUs (AMD EPYC), summing to 17 min.", "r²SCAN+rVV10 relaxation in a fixed cell, 6 runs (80 atoms, 3×3×3 k-mesh): from 31 s (5 steps) to 98 s (14 steps) on 16 vCPUs (AMD EPYC), summing to 7.1 min.", "Together these used 6.5 vCPU-hours.", "Its runs, timed or not, include those on the perfect crystal, but not any shared ones behind its elements' energies and its competing phases."]}}